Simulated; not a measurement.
{"formula": "Sc4TaIr5", "space_group": "P4/mmm", "property": "orbital make-up of the electronic states", "method": {"name": "r²SCAN, with Löwdin's projections of the states", "program": "our DFT code", "known_error": "In our tests on 61 crystals, our DFT code and VASP agreed within 0.05 eV on a centre and 1 point on a share nine times in ten, but another choice of orbitals often changes a share by 10 to 60% of itself, and typically moves a centre by 0.1 eV, or by 0.3 for an early metal's d and 0.7 for a metal's p."}, "notes": ["Our DFT code projects the states on free atoms' orbitals, made orthogonal by Löwdin's method, and our own script averages over energy, so counts and shares are approximate.", "A shell's centre is the mean energy of the middle 80% of its filled states, over all its element's atoms, and its marks are the means around their 10% and 90% points. Its count includes its share of the bonds, so a formally empty shell has one too.", "Energies are from the Fermi level, and states are counted down to −12 eV, or −17 for Sc 3d and Ta 5d. A shell may have gaps between its marks, so its centre is a mean and needn't be a level. Weight in a distant band can pull a mark far out, and the centre too.", "Densities of states are of both spins, and are converged to about 5%, except beside narrow peaks and in dips. Those at the Fermi level are averaged over about 0.1 eV, so beside a steep edge they take in its tail.", "The rest of the states lies in shells that aren't named, such as most elements' outer s, or in no orbital, as between the atoms. Most metals' empty p shells aren't projected on, so their neighbours' counts and shares take in part of that weight.", "The d shell of Sc is wide enough to take in part of the neighbours' states, so its weight in the filled states and at the Fermi level can be too high.", "These states are calculated without spin–orbit coupling, which would split Ir 5d and Ta 5d."], "caution": "The crystal's structure or ground state is in some doubt; see the notes after the results.", "values": {"filled_shells": {"Sc 3d": {"electrons_per_atom": 1.9, "centre_eV": -3.19, "lower_mark_eV": -5.2, "upper_mark_eV": -1.1}, "Ta 5d": {"electrons_per_atom": 3.8, "centre_eV": -4.15, "lower_mark_eV": -6.3, "upper_mark_eV": -0.9}, "Ir 5d": {"electrons_per_atom": 8.0, "centre_eV": -3.45, "lower_mark_eV": -5.1, "upper_mark_eV": -1.9}}, "states_at_the_fermi_level_per_eV_per_atom": 0.5, "mean_states_per_eV_per_atom_in_ranges_from_the_fermi_level": {"−1.5 to 0 eV": 0.33, "−0.3 to 0 eV": 0.46, "0 to 0.3 eV": 0.67, "0 to 1.5 eV": 0.88}, "shares_at_the_fermi_level_percent": {"Ir 5d": 48, "Ta 5d": 18, "Sc 3d": 18, "the rest": 16}, "states_at_the_fermi_level_per_eV_per_atom_of_its_element": {"Sc 3d": 0.23, "Ta 5d": 0.93, "Ir 5d": 0.48}}, "structure": {"cell": {"a": 3.253, "c": 15.684}, "sites": [["Sc", "2g", 0, 0, 0.2007], ["Sc", "2g", 0, 0, 0.3998], ["Ta", "1a", 0, 0, 0], ["Ir", "1d", 0.5, 0.5, 0.5], ["Ir", "2h", 0.5, 0.5, 0.0942], ["Ir", "2h", 0.5, 0.5, 0.2983]], "relaxed_in": "r²SCAN", "starting_structure": "a calculated one from the Alexandria database"}, "ground_state": {"method": "r²SCAN", "program": "our DFT code", "energy_above_hull_meV_per_atom": 69, "magnetic_order": "ferrimagnetic", "kind_of_order_is_decided_in_this_method": false}, "notes_on_the_results": {"notes": ["Within 1.5 eV of the Fermi level the density of states, per eV and atom and averaged over about 0.1 eV, is highest (1.09) at the upper end of that range. Within 1.5 eV of the Fermi level it is lowest (0.18) at −0.60 eV.", "The remaining notes are on the crystal's structure and ground state.", "DFT often gives a metal weak moments that the real one lacks, so this one's may not be real."]}, "run_times": {"this_property": ["Our DFT code, r²SCAN single point with density of states, 3 runs (10 atoms, 2,000-point k-mesh for the density of states, spin-polarised): from 42 s (363 k-points) to 74 s (1,024 k-points) on 16 vCPUs, summing to 2.8 min."]}}